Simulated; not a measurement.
{"formula": "PbMgS2", "space_group": "R-3m", "property": "relaxed structure and formation energy", "method": {"name": "r²SCAN", "program": "dft", "known_error": "On compounds other than oxides and halides in our tests, it missed measured formation enthalpies by 0.06 eV per atom and volumes by 1.6% on average. Its competing phases and elements may have used any of our builds. Put on one zero, their energies agreed within 0.13 meV per atom in nine of ten, but about one magnetic run in fifty ended in another state."}, "notes": ["A learned potential took the relaxation's first steps, and DFT finished it. No distortion of lower symmetry was looked for, except any that an order of spins or orbitals brings, so the crystal may be unstable against one.", "The values with spin–orbit coupling rest on a further run, with no atom moved. All the others leave it out. In our tests on four compounds of Pb, formation energies lay 0.12 eV per atom below measured enthalpies on average without the coupling, and 0.03 below with it.", "The hull is built from a list of measured and predicted phases of these elements, in the same method. Most of those were relaxed by a learned potential and then loosely by DFT, which in a few left the potential's cell as it was.", "Without spin–orbit coupling, which lowers free atoms of Tl, Pb, Bi and Po, the cohesive energy is too high.", "The formation energy is relative to fcc Pb, hcp Mg and orthorhombic S₈.", "Our list of phases has no other structure of this formula, so none was compared.", "Without spin–orbit coupling, the gap in r²SCAN of a compound of Pb, Bi or Po can be far wider than the real one, as it is in PbTe and Bi₂Te₃.", "With spin–orbit coupling a gap in r²SCAN is usually too narrow, so it needn't be nearer the real one than the gap without."], "values": {"formation_energy_eV_per_atom": -1.105, "energy_above_hull_meV_per_atom": 67, "cohesive_energy_eV_per_atom": 3.71, "band_gap_eV": 1.14, "gap_is_direct": false, "least_direct_gap_eV": 1.9, "density_g_per_cm3": 5.57, "volume_Å3_per_atom": 22.05, "magnetic_order": "none", "formation_energy_with_spin_orbit_eV_per_atom": -1.042, "band_gap_with_spin_orbit_eV": 0.92, "least_direct_gap_with_spin_orbit_eV": 1.52, "dimensions_of_bonding": 3, "is_polar": false, "nearest_neighbours_Å": {"Mg–S": 2.67, "Pb–S": 2.96}, "neighbours": {"Pb": "6 S at 2.96 Å [PbS₆ octahedron, angles 83 to 97°]", "Mg": "6 S at 2.67 Å [MgS₆ octahedron, angles 85 to 95°]", "S": "3 Mg at 2.67 Å and 3 Pb at 2.96 Å"}, "shortest_distances_of_other_pairs_Å": {"Pb–Pb": 3.92, "Mg–Mg": 3.92}, "lowest_mixture_of_other_formulas": [{"formula": "MgS", "space_group": "Fm-3m", "share_of_atoms": 0.5, "formation_energy_eV_per_atom": -1.677, "structure_is_from": "the Materials Project"}, {"formula": "PbS", "space_group": "Fm-3m", "share_of_atoms": 0.5, "formation_energy_eV_per_atom": -0.666, "structure_is_from": "the Materials Project"}], "energy_above_that_mixture_meV_per_atom": 67}, "structure": {"cell": {"a": 3.925, "c": 19.831}, "sites": [["Pb", "3a", 0, 0, 0], ["Mg", "3b", 0, 0, 0.5], ["S", "6c", 0, 0, 0.2374]], "relaxed_in": "r²SCAN", "before_relaxation": {"source": "a calculated one from the Alexandria database", "space_group": "R-3m", "cell": {"a": 3.948, "c": 19.859}, "sites": [["Pb", "3a", 0, 0, 0], ["Mg", "3b", 0, 0, 0.5], ["S", "6c", 0, 0, 0.2372]]}}, "notes_on_the_results": {"notes": ["Through its 6 S, Pb shares edges with 6 Pb and 6 Mg, and corners with 6 Mg. Through its 6 S, Mg shares edges with 6 Pb and 6 Mg, and corners with 6 Pb.", "No moments survive from a start with parallel spins.", "The band gap is indirect, from the zone-boundary point k = (0, 0, 1.5) to the zone-boundary point k = (0, 0.5, 1). The least direct gap lies at the zone-boundary point k = (0, 0, 1.5). Here k is in the reciprocal axes of the conventional cell."]}, "run_times": {"relaxation_and_ground_state": ["The learned potential PET-MAD, first guess at the structure, which DFT may not use (4 atoms): 12 s on 4 vCPUs (AMD EPYC).", "r²SCAN single point, 3 runs (4 atoms): from 4 s (64 k-points) to 7 s (500 k-points) on 4 vCPUs (Intel Xeon), summing to 18 s.", "r²SCAN relaxation (4 atoms, 108 k-points, 4 steps): 7 s on 4 vCPUs (Intel Xeon).", "r²SCAN single point with band energies, 2 runs (4 atoms, 108 k-points): 4 s (bands at 8 k-points) and 8 s (bands at 89 k-points) on 4 vCPUs (Intel Xeon).", "r²SCAN+SOC single point with band energies, 2 runs (4 atoms, 64 k-points): 8 s (bands at 10 k-points) and 9 s (with a search for the band edges over many further k-points) on 4 vCPUs (Intel Xeon).", "Together these used 4.4 vCPU-minutes."]}}